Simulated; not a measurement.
{"formula": "CuMg30SnO32", "space_group": "P4/mmm", "property": "magnetic ground state among collinear orders", "method": {"name": "r²SCAN", "program": "dft", "known_error": "On insulators without a U in our tests, it told rightly whether a magnet has a net moment or is an antiferromagnet in 124 of 135, missed measured ordered moments by 0.4 μB on average, and gave an order to 9 of 22 that really have none. Its competing phases and elements may have used any of our builds. Put on one zero, their energies agreed within 0.13 meV per atom in nine of ten, but about one magnetic run in fifty ended in another state."}, "notes": ["The moments are spins alone, and a site's is that within a sphere whose radius is about 0.4 of its atom's shortest bond.", "A label such as O1 counts that element's sites, in the structure's order.", "The values leave out spin–orbit coupling.", "r²SCAN binds monovalent Cu in oxides too weakly against divalent Cu and the metal, by about 0.1 eV for each Cu atom in our test against measurement. So it makes Cu₂O unstable against CuO and Cu, though the real one is stable."], "caution": "Some of these results are doubtful; see the notes after them.", "values": {"magnetic_order": "antiferromagnetic", "kind_of_order_is_decided_in_this_method": true, "net_moment_μB_per_formula_unit": 0.0, "site_moments_μB": {"Cu": [0.13, -0.13], "Sn": [0.12, -0.12], "O1": [0.09, -0.09], "O4": [0.01, -0.01], "O5": [0.06, -0.06]}, "list_of_orders": [{"order": "the ground state's order (spins opposed in none of the O1–O1 pairs at 4.14 Å and all of the Cu–Cu pairs at 8.49 Å)", "energy_meV_per_magnetic_atom": -7.5}, {"order": "spins opposed in all of the O1–O1 pairs at 4.14 Å", "energy_meV_per_magnetic_atom": -4.8}, {"order": "spins opposed in none of the O1–O1 pairs at 4.14 Å and half of the Cu–Cu pairs at 8.49 Å", "energy_meV_per_magnetic_atom": -4.4}, {"order": "parallel spins", "energy_meV_per_magnetic_atom": 0}]}, "structure": {"cell": {"a": 8.491, "c": 8.466}, "sites": [["Cu", "1a", 0, 0, 0], ["Mg", "1c", 0.5, 0.5, 0], ["Mg", "1d", 0.5, 0.5, 0.5], ["Mg", "2e", 0, 0.5, 0.5], ["Mg", "2f", 0, 0.5, 0], ["Mg", "4j", 0.2488, 0.2488, 0], ["Mg", "4k", 0.2548, 0.2548, 0.5], ["Mg", "8s", 0.254, 0, 0.2421], ["Mg", "8t", 0.2503, 0.5, 0.2484], ["Sn", "1b", 0, 0, 0.5], ["O", "2g", 0, 0, 0.2448], ["O", "2h", 0.5, 0.5, 0.2506], ["O", "4i", 0, 0.5, 0.2509], ["O", "4l", 0.2642, 0, 0], ["O", "4m", 0.2619, 0, 0.5], ["O", "4n", 0.2522, 0.5, 0], ["O", "4o", 0.2519, 0.5, 0.5], ["O", "8r", 0.2493, 0.2493, 0.2506]], "relaxed_in": "r²SCAN", "starting_structure": "a calculated one from the Materials Project"}, "ground_state": {"method": "r²SCAN", "program": "dft", "energy_above_hull_meV_per_atom": 75}, "notes_on_the_results": {"notes": ["By their coarse meshes of k-points, the list's energies can be several meV off.", "Learned potentials relaxed some other structures of this formula and put them higher, and DFT didn't calculate them, so one may still be lower.", "Spins are parallel out to 8.47 Å, and opposed in all of the Cu–Cu pairs at 8.49 Å and in all at 11.99 Å. Each spin is spread over several atoms or lies between them. The spin density's absolute value adds up to 1.05 μB per formula unit, and the moments within atomic spheres, without their signs, to 0.73. The state that counts as parallel spins has a net moment of 1.00 μB per formula unit.", "This is the lowest state found from ten collinear starts. The list's distances and energies, per Cu, are from rougher runs with fewer k-points, on the structure relaxed from parallel spins. With the full k-points, and relaxed only where that promised a gain, this state lies 7.6 meV per Cu below parallel spins. Relaxing this order promised next to no gain, so its structure is the one to which the parallel start relaxed. Most of the moment lies outside the spheres of the atoms that count as magnetic, so these energies aren't couplings between those atoms' spins. The list leaves out the starts that lost their opposed spins, or that were compared only on other k-points. On the structure relaxed from parallel spins, this order lies 7.6 meV per Cu below them with the full k-points, and 7.6 below them with a finer mesh.", "In r²SCAN, a gap as narrow as this crystal's is often half the real one, or less."]}}